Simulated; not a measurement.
{"material": "HfNi₂Ga on 3C-SiC(110)", "family": "contacts to silicon carbide", "design": {"semiconductor": "3C-SiC", "face": "(110)", "contact": "HfNi2Ga"}, "name": "HfNi₂Ga on 3C-SiC(110)", "semiconductor": "3C-SiC", "semiconductor_face": "(110)", "contact": "HfNi2Ga", "contact_structure": "relaxed from COD 1523077", "contact_space_group": "Fm-3m", "spin": "none, so any magnetic order is left out", "terminating_element": null, "segregated_element": null, "method": "Periodic cells of alternating semiconductor and contact, each with two interfaces and its own orientation of the contact, which takes the strain. The learned potential PET-MAD chose each cell's endings and arrangement. Our DFT code then relaxed all but the semiconductor's middle in r²SCAN (PAW, 480 eV). A barrier joins r²SCAN's Fermi level to the bulk's HSE06 band edges through the electrostatic potential in that middle, with spin–orbit coupling in the valence edge. It and the interface energy are means of the cell's two interfaces. The interface energy is against the bulk semiconductor and the strained contact, whose strain energy is the learned potential's, at the chemical potentials given, which are in the middle of any range that is left free, and against the pure element for any added atoms. That with no reservoir has each cell at the potentials that favour it least, of those that the two crystals allow. A relaxation has settled once its forces are under 0.12 eV/Å and the next step promises under 0.03 eV, or once they are under 0.35 eV/Å and two steps have gained under 0.03 eV.", "check_against_measurements": {"summary": "This method failed its comparison with measurements on such contacts. Against 8 published barriers of cleanly laid or reacted contacts on bare 6H-SiC, it was 0.39 eV off (root mean square), and 0.18 eV too high on average. Seven more, on oxygen-covered 3C-SiC, were 0.71 eV too low. Over all 15, the difference between two contacts was 0.51 eV off, which is worse than the 0.41 eV of predicting none, and had the right sign in only 12 of 23 pairs that differ by 0.2 eV or more. Most compounds, and interface energies, are unchecked. The calculated gaps are 0.11 to 0.14 eV under the measured ones in Hara's thesis (Kyoto University). So these values are this method's, and aren't known to be a real contact's.", "properties": {}}, "notes": ["every interface is clean and at 0 K; the search lets the outer 3 to 4 Å of each crystal mix, which for a reactive metal can take up most or all of the contact, as that may be only 11 Å thick", "the search is short and can miss the lowest arrangement, and the barriers have no image lowering or band bending", "the k-mesh is shifted to leave out the zone's centre, so states at a band's very edge aren't sampled; a negative barrier means that the Fermi level lies in the band, and its size is rough", "VASP supplied the band edges' small steps from the k-mesh to the true extrema, and the spin–orbit shift"], "electron_barrier_eV": 0.97, "hole_barrier_eV": 1.25, "hse06_band_gap_eV": 2.22, "interface_energy_J_per_m2": 1.8, "interface_energy_with_no_reservoir_J_per_m2": 1.96, "values_are": "means over the cells", "cells_without_a_result": 0, "barrier_standard_error_eV": 0.31, "barrier_standard_error_is": "from these cells' scatter", "chemical_potentials_against_the_elements_eV": {"Si": -0.36, "C": -0.36, "Hf": -0.74, "Ni": -0.37, "Ga": -0.74}, "cells": [{"contact_face": "(110)", "contact_strains_percent": [2.2, 2.2], "area_angstrom2": 53.6, "formula": "C48Ga14Hf14Ni28Si48", "electron_barrier_eV": 1.29, "hole_barrier_eV": 0.94, "interface_energy_J_per_m2": 1.72, "k_mesh": [4, 4, 1], "largest_force_eV_per_angstrom": 0.097, "relaxation_settled": true, "thickest_mixed_layer_angstrom": 0.0, "contact_atoms": 56, "contact_atoms_over_3.6_angstrom_from_the_semiconductors": 40, "structure_from_the_learned_potential": {"lattice_angstrom": [[6.157, 4.354, 0.0], [-6.157, 4.354, 0.0], [-1.541, 2.184, 33.54]], "species": ["Ga", "Ga", "Hf", "Hf", "Ni", "Ni", "Ni", "Ni", "Ni", "Ni", "Ni", "Ni", "Hf", "Hf", "Ga", "Ga", "Si", "Si", "Si", "Si", "C", "C", "C", "C", "Si", "Si", "C", "C", "C", "C", "Si", "Si", "Si", "C", "Si", "C", "Si", "C", "Si", "C", "Si", "C", "Si", "C", "Si", "C", "Si", "C", "Si", "C", "Si", "C", "Si", "C", "Si", "C", "Si", "C", "Si", "C", "Si", "C", "Si", "C", "Si", "C", "Si", "C", "Si", "C", "Si", "C", "Si", "C", "Si", "C", "Si", "C", "Si", "C", "Si", "C", "Si", "C", "Si", "C", "Si", "C", "Si", "C", "Si", "C", "Si", "C", "Si", "C", "Si", "Si", "C", "C", "C", "C", "Si", "Si", "C", "C", "C", "C", "Si", "Si", "Si", "Si", "Ga", "Ga", "Hf", "Hf", "Ni", "Ni", "Ni", "Ni", "Ni", "Ni", "Ni", "Ni", "Hf", "Hf", "Ga", "Ga", "Ni", "Ni", "Ga", "Ga", "Hf", "Hf", "Ni", "Ni", "Ni", "Ni", "Ga", "Ga", "Hf", "Hf", "Ni", "Ni", "Ni", "Ni", "Ga", "Ga", "Hf", "Hf", "Ni", "Ni"], "cartesian_positions_angstrom": [[3.085, 6.125, -12.675], [-3.072, 6.125, -12.675], [0.004, 1.733, -12.644], [0.004, 6.086, -12.644], [-1.466, 3.887, -12.56], [4.691, 3.887, -12.56], [-4.684, 3.888, -12.556], [1.473, 3.888, -12.556], [-1.646, 5.886, -10.719], [-1.646, 1.532, -10.719], [1.654, 5.886, -10.719], [1.654, 1.532, -10.719], [3.083, 3.813, -10.41], [-3.074, 3.813, -10.41], [0.002, 8.417, -10.364], [0.002, 4.063, -10.364], [-1.553, 6.536, -8.484], [-1.553, 2.182, -8.484], [1.554, 6.536, -8.483], [1.553, 2.182, -8.483], [0.001, 7.583, -8.458], [0.0, 3.231, -8.458], [3.078, 3.262, -8.343], [-3.079, 3.262, -8.343], [-0.0, -0.008, -6.963], [-0.0, 4.346, -6.962], [-1.537, 5.43, -6.938], [1.535, 5.43, -6.938], [-1.536, 1.076, -6.937], [1.535, 1.076, -6.938], [-3.079, 4.361, -6.908], [3.078, 4.361, -6.908], [1.536, 6.533, -5.398], [-0.0, 3.269, -5.395], [-1.536, 6.533, -5.398], [-3.078, 3.265, -5.367], [-1.536, 2.179, -5.398], [3.078, 3.265, -5.367], [1.536, 2.179, -5.398], [-0.0, 7.623, -5.395], [-3.079, 4.354, -3.848], [1.539, 5.442, -3.848], [0.0, 0.0, -3.848], [-1.539, 5.442, -3.848], [0.0, 4.354, -3.848], [-1.539, 1.088, -3.848], [3.079, 4.354, -3.848], [1.539, 1.088, -3.848], [-1.539, 6.531, -2.309], [-3.079, 3.265, -2.309], [1.539, 2.177, -2.309], [0.0, 7.619, -2.309], [1.539, 6.531, -2.309], [0.0, 3.265, -2.309], [-1.539, 2.177, -2.309], [3.079, 3.265, -2.309], [-6.157, 4.354, -0.77], [-1.539, 5.442, -0.77], [3.079, 4.354, -0.77], [1.539, 1.088, -0.77], [-3.079, 4.354, -0.77], [1.539, 5.442, -0.77], [0.0, 4.354, -0.77], [-1.539, 1.088, -0.77], [1.539, 2.177, 0.77], [0.0, 7.619, 0.77], [-1.539, 2.177, 0.77], [3.079, 3.265, 0.77], [-1.539, 6.531, 0.77], [-3.079, 3.265, 0.77], [1.539, 6.531, 0.77], [0.0, 3.265, 0.77], [3.079, 4.354, 2.309], [1.539, 1.088, 2.309], [0.0, 4.354, 2.309], [-1.539, 1.088, 2.309], [-6.157, 4.354, 2.309], [-1.539, 5.442, 2.309], [-3.079, 4.354, 2.309], [1.539, 5.442, 2.309], [-1.539, 2.177, 3.848], [3.079, 3.265, 3.848], [1.539, 6.531, 3.848], [0.0, 3.265, 3.848], [1.539, 2.177, 3.848], [0.0, 7.619, 3.848], [-1.539, 6.531, 3.848], [-3.079, 3.265, 3.848], [-0.003, 4.356, 5.398], [-1.539, 1.091, 5.394], [-3.076, 4.356, 5.398], [1.539, 5.441, 5.367], [3.082, 4.356, 5.398], [-4.618, 5.442, 5.367], [-0.002, 0.002, 5.398], [-1.54, 5.445, 5.395], [1.539, 6.537, 6.907], [1.54, 2.184, 6.908], [-3.075, 3.252, 6.937], [-0.004, 7.605, 6.937], [3.082, 3.252, 6.937], [-0.003, 3.252, 6.937], [-1.539, 2.167, 6.962], [-1.539, 6.521, 6.963], [1.54, 5.436, 8.342], [1.539, 1.082, 8.342], [-1.538, 5.405, 8.459], [4.618, 5.406, 8.459], [0.013, 0.004, 8.482], [0.014, 4.357, 8.482], [3.066, 4.357, 8.483], [-3.091, 4.357, 8.483], [-1.534, 1.892, 10.36], [-1.534, 6.245, 10.36], [1.546, 5.995, 10.41], [1.546, 1.641, 10.41], [0.113, 8.068, 10.717], [0.114, 3.714, 10.717], [2.973, 3.712, 10.717], [-3.184, 3.712, 10.717], [-0.069, 1.707, 12.547], [-0.069, 6.06, 12.547], [-3.004, 6.06, 12.555], [3.153, 6.06, 12.555], [4.622, 3.909, 12.645], [-1.535, 3.909, 12.645], [1.545, 3.951, 12.671], [-4.612, 3.951, 12.671], [-3.146, 4.058, 14.707], [3.011, 4.058, 14.707], [-1.534, 1.804, 14.684], [-1.534, 6.158, 14.684], [1.541, 6.197, 14.686], [1.541, 1.843, 14.686], [0.074, 8.408, 14.71], [0.074, 4.054, 14.71], [-0.057, 1.794, 16.767], [-0.057, 6.148, 16.767], [-4.613, 4.001, 16.769], [1.544, 4.001, 16.769], [4.621, 3.977, 16.77], [-1.536, 3.977, 16.77], [3.14, 6.143, 16.77], [-3.017, 6.143, 16.77], [-3.146, 4.058, 18.832], [3.012, 4.058, 18.832], [-1.535, 1.808, 18.854], [-1.535, 6.162, 18.854], [1.54, 6.199, 18.85], [1.54, 1.845, 18.85], [0.073, 8.409, 18.834], [0.073, 4.055, 18.834]]}, "structure_relaxed_in_r2scan": {"lattice_angstrom": [[6.157, 4.354, 0.0], [-6.157, 4.354, 0.0], [-1.538, 2.197, 33.486]], "species": ["Ga", "Ga", "Hf", "Hf", "Ni", "Ni", "Ni", "Ni", "Ni", "Ni", "Ni", "Ni", "Hf", "Hf", "Ga", "Ga", "Si", "Si", "Si", "Si", "C", "C", "C", "C", "Si", "Si", "C", "C", "C", "C", "Si", "Si", "Si", "C", "Si", "C", "Si", "C", "Si", "C", "Si", "C", "Si", "C", "Si", "C", "Si", "C", "Si", "C", "Si", "C", "Si", "C", "Si", "C", "Si", "C", "Si", "C", "Si", "C", "Si", "C", "Si", "C", "Si", "C", "Si", "C", "Si", "C", "Si", "C", "Si", "C", "Si", "C", "Si", "C", "Si", "C", "Si", "C", "Si", "C", "Si", "C", "Si", "C", "Si", "C", "Si", "C", "Si", "C", "Si", "Si", "C", "C", "C", "C", "Si", "Si", "C", "C", "C", "C", "Si", "Si", "Si", "Si", "Ga", "Ga", "Hf", "Hf", "Ni", "Ni", "Ni", "Ni", "Ni", "Ni", "Ni", "Ni", "Hf", "Hf", "Ga", "Ga", "Ni", "Ni", "Ga", "Ga", "Hf", "Hf", "Ni", "Ni", "Ni", "Ni", "Ga", "Ga", "Hf", "Hf", "Ni", "Ni", "Ni", "Ni", "Ga", "Ga", "Hf", "Hf", "Ni", "Ni"], "cartesian_positions_angstrom": [[3.08, 6.074, -12.665], [-3.077, 6.074, -12.665], [0.002, 1.691, -12.571], [0.002, 6.045, -12.571], [-1.44, 3.842, -12.556], [4.718, 3.842, -12.556], [-4.715, 3.843, -12.555], [1.442, 3.843, -12.555], [-1.685, 5.844, -10.705], [-1.685, 1.491, -10.705], [1.688, 5.844, -10.705], [1.688, 1.49, -10.705], [3.08, 3.738, -10.405], [-3.077, 3.738, -10.405], [0.002, 8.455, -10.304], [0.002, 4.101, -10.304], [-1.548, 6.537, -8.472], [-1.549, 2.183, -8.472], [1.55, 6.537, -8.472], [1.55, 2.183, -8.472], [0.001, 7.58, -8.454], [0.001, 3.226, -8.454], [3.08, 3.262, -8.342], [-3.078, 3.263, -8.342], [0.001, -0.005, -6.948], [0.001, 4.349, -6.948], [-1.535, 5.43, -6.937], [1.536, 5.43, -6.937], [-1.535, 1.076, -6.937], [1.536, 1.076, -6.937], [-3.078, 4.364, -6.9], [3.079, 4.364, -6.9], [1.538, 6.536, -5.393], [0.0, 3.268, -5.394], [-1.536, 6.536, -5.393], [-3.078, 3.267, -5.369], [-1.537, 2.182, -5.393], [3.079, 3.266, -5.369], [1.537, 2.182, -5.393], [0.001, 7.621, -5.394], [-3.079, 4.354, -3.848], [1.539, 5.442, -3.848], [0.0, 0.0, -3.848], [-1.539, 5.442, -3.848], [0.0, 4.354, -3.848], [-1.539, 1.088, -3.848], [3.079, 4.354, -3.848], [1.539, 1.088, -3.848], [-1.539, 6.531, -2.309], [-3.079, 3.265, -2.309], [1.539, 2.177, -2.309], [0.0, 7.619, -2.309], [1.539, 6.531, -2.309], [0.0, 3.265, -2.309], [-1.539, 2.177, -2.309], [3.079, 3.265, -2.309], [-6.157, 4.354, -0.77], [-1.539, 5.442, -0.77], [3.079, 4.354, -0.77], [1.539, 1.088, -0.77], [-3.079, 4.354, -0.77], [1.539, 5.442, -0.77], [0.0, 4.354, -0.77], [-1.539, 1.088, -0.77], [1.539, 2.177, 0.77], [0.0, 7.619, 0.77], [-1.539, 2.177, 0.77], [3.079, 3.265, 0.77], [-1.539, 6.531, 0.77], [-3.079, 3.265, 0.77], [1.539, 6.531, 0.77], [0.0, 3.265, 0.77], [3.079, 4.354, 2.309], [1.539, 1.088, 2.309], [0.0, 4.354, 2.309], [-1.539, 1.088, 2.309], [-6.157, 4.354, 2.309], [-1.539, 5.442, 2.309], [-3.079, 4.354, 2.309], [1.539, 5.442, 2.309], [-1.539, 2.177, 3.848], [3.079, 3.265, 3.848], [1.539, 6.531, 3.848], [0.0, 3.265, 3.848], [1.539, 2.177, 3.848], [0.0, 7.619, 3.848], [-1.539, 6.531, 3.848], [-3.079, 3.265, 3.848], [-0.002, 4.36, 5.394], [-1.539, 1.092, 5.394], [-3.075, 4.36, 5.394], [1.539, 5.445, 5.37], [3.081, 4.36, 5.394], [-4.617, 5.445, 5.37], [-0.002, 0.007, 5.394], [-1.539, 5.446, 5.395], [1.54, 6.544, 6.9], [1.54, 2.191, 6.9], [-3.073, 3.256, 6.939], [-0.003, 7.61, 6.939], [3.084, 3.256, 6.939], [-0.003, 3.256, 6.939], [-1.538, 2.174, 6.949], [-1.538, 6.528, 6.95], [1.541, 5.444, 8.344], [1.541, 1.091, 8.344], [-1.538, 5.408, 8.458], [4.619, 5.408, 8.458], [0.012, 0.011, 8.474], [0.012, 4.365, 8.474], [3.07, 4.365, 8.474], [-3.088, 4.365, 8.474], [-1.536, 1.937, 10.306], [-1.536, 6.291, 10.306], [1.543, 5.925, 10.406], [1.543, 1.572, 10.406], [0.151, 8.032, 10.709], [0.151, 3.679, 10.709], [2.934, 3.679, 10.709], [-3.223, 3.679, 10.709], [-0.091, 1.694, 12.562], [-0.091, 6.048, 12.562], [-2.98, 6.047, 12.563], [3.177, 6.047, 12.563], [4.622, 3.892, 12.577], [-1.535, 3.892, 12.577], [1.543, 3.923, 12.671], [-4.615, 3.923, 12.671], [-3.111, 3.999, 14.662], [3.046, 3.999, 14.662], [-1.536, 1.78, 14.674], [-1.536, 6.134, 14.674], [1.543, 6.152, 14.642], [1.543, 1.798, 14.642], [0.04, 8.354, 14.663], [0.04, 4.001, 14.663], [-0.022, 1.781, 16.747], [-0.022, 6.134, 16.747], [-4.614, 3.969, 16.748], [1.543, 3.969, 16.748], [4.621, 3.959, 16.747], [-1.536, 3.959, 16.747], [3.106, 6.133, 16.748], [-3.051, 6.133, 16.748], [-3.112, 4.007, 18.833], [3.045, 4.007, 18.833], [-1.536, 1.783, 18.819], [-1.536, 6.137, 18.819], [1.542, 6.154, 18.853], [1.542, 1.8, 18.853], [0.04, 8.363, 18.833], [0.04, 4.009, 18.833]]}}, {"contact_face": "(100)", "contact_strains_percent": [2.2, -3.6], "area_angstrom2": 53.6, "formula": "C53Ga15Hf15Ni31Si57", "electron_barrier_eV": 0.66, "hole_barrier_eV": 1.56, "interface_energy_J_per_m2": 1.87, "k_mesh": [6, 4, 1], "largest_force_eV_per_angstrom": 0.064, "relaxation_settled": true, "thickest_mixed_layer_angstrom": 0.0, "contact_atoms": 61, "contact_atoms_over_3.6_angstrom_from_the_semiconductors": 42, "structure_from_the_learned_potential": {"lattice_angstrom": [[-6.157, 0.0, 0.0], [-3.079, -8.707, 0.0], [0.657, 0.885, 37.281]], "species": ["Ni", "Ni", "Ni", "Ni", "Ni", "Ni", "Ga", "Hf", "Ga", "Ga", "Hf", "Hf", "Ni", "Ni", "Ni", "Ni", "Ni", "Ni", "Si", "Si", "Si", "C", "Si", "Si", "Si", "C", "Si", "C", "Si", "C", "Si", "C", "Si", "C", "Si", "C", "Si", "C", "C", "Si", "C", "Si", "C", "C", "Si", "Si", "Si", "C", "Si", "C", "Si", "C", "Si", "C", "Si", "C", "Si", "C", "Si", "C", "Si", "C", "Si", "C", "Si", "C", "Si", "C", "Si", "C", "Si", "C", "Si", "C", "Si", "C", "Si", "C", "Si", "C", "Si", "C", "Si", "C", "Si", "C", "Si", "C", "Si", "C", "Si", "C", "Si", "C", "Si", "C", "Si", "C", "Si", "C", "Si", "C", "Si", "C", "Si", "C", "Si", "C", "Si", "C", "Si", "C", "C", "C", "Si", "Si", "Si", "C", "C", "Si", "Si", "C", "C", "Si", "C", "Si", "Si", "C", "Ni", "Hf", "Ga", "Hf", "Hf", "Ga", "Ga", "Ni", "Ni", "Ni", "Ni", "Ni", "Ni", "Hf", "Hf", "Ga", "Hf", "Ga", "Ga", "Ni", "Ni", "Ni", "Ni", "Ni", "Ni", "Ga", "Ga", "Ga", "Hf", "Hf", "Hf", "Ni", "Ni", "Ni", "Ni", "Ni", "Ni", "Ga", "Ga", "Ga", "Hf", "Hf", "Hf"], "cartesian_positions_angstrom": [[-3.723, -1.728, -16.258], [-3.749, -4.435, -16.148], [-6.844, -4.358, -15.913], [-0.907, -1.578, -16.009], [-3.758, -7.204, -15.867], [-6.341, -6.902, -15.629], [-5.394, -2.856, -14.768], [-4.924, -0.047, -14.778], [-8.168, -5.76, -14.462], [-5.057, -8.669, -14.37], [-2.5, -2.957, -14.329], [-4.93, -5.561, -14.083], [-6.738, -1.518, -13.255], [-6.659, -7.359, -13.065], [-3.153, -7.336, -13.061], [-6.598, -4.01, -12.915], [-3.121, -1.028, -12.284], [-3.004, -4.911, -12.232], [-4.486, -2.963, -12.023], [-5.226, -0.454, -12.025], [-1.789, -2.653, -11.665], [-6.189, -5.542, -11.662], [-4.605, -6.552, -11.533], [-7.826, -6.472, -11.381], [-6.172, -8.703, -10.126], [-4.646, -3.34, -10.092], [-6.168, -4.424, -10.05], [-4.602, -7.616, -9.997], [-3.079, -4.395, -9.994], [-1.53, -3.316, -9.947], [-9.193, -8.647, -9.936], [-7.684, -7.546, -9.872], [-4.621, -2.191, -8.559], [-3.086, -1.093, -8.546], [-1.543, -2.173, -8.48], [-6.155, -1.102, -8.479], [-4.625, -6.536, -8.445], [-6.146, -5.439, -8.457], [-3.086, -5.454, -8.442], [-7.683, -6.5, -8.38], [-4.615, -3.247, -6.966], [-6.163, -8.724, -6.954], [-1.54, -3.254, -6.931], [-4.621, -7.637, -6.927], [-6.15, -4.335, -6.933], [-3.084, -4.339, -6.924], [-9.231, -8.717, -6.92], [-7.694, -7.628, -6.894], [-7.694, -6.528, -5.374], [-6.158, -1.094, -5.386], [-4.62, -6.534, -5.389], [-3.078, -1.092, -5.4], [-4.617, -2.176, -5.4], [-6.154, -5.436, -5.393], [-1.54, -2.178, -5.386], [-3.081, -5.441, -5.39], [-6.157, -4.354, -3.848], [-7.696, -7.619, -3.848], [-3.079, -4.354, -3.848], [-4.618, -7.619, -3.848], [-3.079, 0.0, -3.848], [-4.618, -3.265, -3.848], [0.0, 0.0, -3.848], [-1.539, -3.265, -3.848], [-4.618, -2.177, -2.309], [-6.157, -5.442, -2.309], [-1.539, -2.177, -2.309], [-3.079, -5.442, -2.309], [-4.618, -6.531, -2.309], [-3.079, -1.088, -2.309], [-7.696, -6.531, -2.309], [-6.157, -1.088, -2.309], [-3.079, 0.0, -0.77], [-4.618, -3.265, -0.77], [0.0, 0.0, -0.77], [-1.539, -3.265, -0.77], [-3.079, -4.354, -0.77], [-4.618, -7.619, -0.77], [-6.157, -4.354, -0.77], [-7.696, -7.619, -0.77], [-4.618, -6.531, 0.77], [-3.079, -1.088, 0.77], [-7.696, -6.531, 0.77], [-6.157, -1.088, 0.77], [-1.539, -2.177, 0.77], [-3.079, -5.442, 0.77], [-4.618, -2.177, 0.77], [-6.157, -5.442, 0.77], [-3.079, -4.354, 2.309], [-4.618, -7.619, 2.309], [-6.157, -4.354, 2.309], [-7.696, -7.619, 2.309], [0.0, 0.0, 2.309], [-1.539, -3.265, 2.309], [-3.079, 0.0, 2.309], [-4.618, -3.265, 2.309], [-1.539, -2.177, 3.848], [-3.079, -5.442, 3.848], [-4.618, -2.177, 3.848], [-6.157, -5.442, 3.848], [-7.696, -6.531, 3.848], [-6.157, -1.088, 3.848], [-4.618, -6.531, 3.848], [-3.079, -1.088, 3.848], [0.006, -0.001, 5.39], [-1.538, -3.262, 5.375], [-3.084, -0.005, 5.383], [-4.622, -3.266, 5.42], [-6.162, -4.342, 5.364], [-7.696, -7.622, 5.391], [-3.075, -4.351, 5.391], [-4.615, -7.623, 5.398], [-6.165, -5.436, 6.879], [-3.089, -1.144, 6.903], [-4.625, -6.492, 6.922], [-1.533, -2.184, 6.919], [-7.691, -6.54, 6.939], [-3.066, -5.446, 6.942], [-6.156, -1.088, 6.955], [-4.625, -2.214, 7.009], [-3.081, -0.041, 8.399], [-4.703, -7.586, 8.425], [-1.507, -3.234, 8.425], [-6.186, -4.348, 8.421], [-7.675, -7.644, 8.465], [-3.148, -8.629, 8.456], [-2.99, -4.334, 8.474], [-4.601, -3.322, 8.6], [-6.164, -6.417, 9.496], [-1.449, -2.002, 10.296], [-4.557, -2.137, 10.511], [-7.776, -8.097, 10.698], [-4.546, -4.88, 10.691], [-7.791, -5.122, 10.726], [-4.605, -7.816, 10.779], [-2.805, -3.315, 11.974], [-6.353, -3.41, 11.992], [-2.914, -0.716, 12.106], [-6.224, -6.551, 12.191], [-3.097, -6.556, 12.25], [-6.352, -0.711, 12.241], [-4.617, -2.16, 13.482], [-7.717, -4.978, 13.654], [-4.666, -5.044, 13.653], [-4.687, -7.955, 13.781], [-7.717, -7.961, 13.69], [-1.558, -2.127, 13.76], [-6.076, -0.771, 15.132], [-6.25, -6.456, 15.24], [-3.19, -3.554, 15.138], [-3.064, -6.447, 15.139], [-6.086, -3.556, 15.176], [-3.25, -0.751, 15.205], [-4.666, -7.923, 16.704], [-7.745, -5.023, 16.679], [-4.648, -2.15, 16.736], [-1.575, -2.121, 16.676], [-7.781, -7.964, 16.729], [-4.614, -5.038, 16.716], [-3.034, -0.652, 18.244], [-3.088, -6.461, 18.279], [-6.264, -3.64, 18.162], [-6.228, -6.481, 18.135], [-2.985, -3.667, 18.309], [-6.376, -0.558, 18.307], [-7.803, -7.962, 19.7], [-4.604, -4.962, 19.733], [-1.522, -2.175, 19.715], [-4.716, -2.119, 19.628], [-4.755, -7.786, 19.851], [-7.587, -5.115, 19.861]]}, "structure_relaxed_in_r2scan": {"lattice_angstrom": [[-6.157, 0.0, 0.0], [-3.079, -8.707, 0.0], [0.688, 0.887, 37.283]], "species": ["Ni", "Ni", "Ni", "Ni", "Ni", "Ni", "Ga", "Hf", "Ga", "Ga", "Hf", "Hf", "Ni", "Ni", "Ni", "Ni", "Ni", "Ni", "Si", "Si", "Si", "C", "Si", "Si", "Si", "C", "Si", "C", "Si", "C", "Si", "C", "Si", "C", "Si", "C", "Si", "C", "C", "Si", "C", "Si", "C", "C", "Si", "Si", "Si", "C", "Si", "C", "Si", "C", "Si", "C", "Si", "C", "Si", "C", "Si", "C", "Si", "C", "Si", "C", "Si", "C", "Si", "C", "Si", "C", "Si", "C", "Si", "C", "Si", "C", "Si", "C", "Si", "C", "Si", "C", "Si", "C", "Si", "C", "Si", "C", "Si", "C", "Si", "C", "Si", "C", "Si", "C", "Si", "C", "Si", "C", "Si", "C", "Si", "C", "Si", "C", "Si", "C", "Si", "C", "Si", "C", "C", "C", "Si", "Si", "Si", "C", "C", "Si", "Si", "C", "C", "Si", "C", "Si", "Si", "C", "Ni", "Hf", "Ga", "Hf", "Hf", "Ga", "Ga", "Ni", "Ni", "Ni", "Ni", "Ni", "Ni", "Hf", "Hf", "Ga", "Hf", "Ga", "Ga", "Ni", "Ni", "Ni", "Ni", "Ni", "Ni", "Ga", "Ga", "Ga", "Hf", "Hf", "Hf", "Ni", "Ni", "Ni", "Ni", "Ni", "Ni", "Ga", "Ga", "Ga", "Hf", "Hf", "Hf"], "cartesian_positions_angstrom": [[-3.775, -1.768, -16.26], [-3.824, -4.477, -16.148], [-6.869, -4.378, -15.866], [-0.952, -1.577, -15.99], [-3.781, -7.255, -15.889], [-6.368, -6.875, -15.63], [-5.434, -2.866, -14.761], [-4.935, -0.08, -14.786], [-8.236, -5.795, -14.486], [-5.133, -8.667, -14.39], [-2.532, -3.0, -14.323], [-4.952, -5.566, -14.024], [-6.798, -1.474, -13.303], [-6.718, -7.382, -13.079], [-3.174, -7.378, -13.064], [-6.576, -3.962, -12.9], [-3.145, -1.034, -12.271], [-2.967, -4.939, -12.221], [-4.465, -2.985, -12.011], [-5.269, -0.507, -12.043], [-1.783, -2.657, -11.671], [-6.154, -5.533, -11.657], [-4.59, -6.577, -11.525], [-7.795, -6.482, -11.384], [-6.163, -8.708, -10.136], [-4.629, -3.35, -10.08], [-6.154, -4.423, -10.046], [-4.6, -7.612, -9.987], [-3.064, -4.401, -9.99], [-1.517, -3.312, -9.95], [-9.186, -8.64, -9.944], [-7.674, -7.542, -9.872], [-4.614, -2.189, -8.552], [-3.08, -1.09, -8.541], [-1.535, -2.168, -8.48], [-6.147, -1.095, -8.48], [-4.62, -6.534, -8.438], [-6.142, -5.438, -8.45], [-3.079, -5.456, -8.434], [-7.677, -6.502, -8.377], [-4.612, -3.247, -6.961], [-6.159, -8.724, -6.955], [-1.535, -3.253, -6.931], [-4.617, -7.637, -6.924], [-6.146, -4.334, -6.933], [-3.079, -4.337, -6.926], [-9.227, -8.715, -6.923], [-7.69, -7.628, -6.892], [-7.692, -6.528, -5.375], [-6.155, -1.092, -5.387], [-4.618, -6.533, -5.388], [-3.076, -1.09, -5.398], [-4.614, -2.176, -5.401], [-6.153, -5.435, -5.393], [-1.538, -2.177, -5.388], [-3.078, -5.439, -5.39], [-6.157, -4.354, -3.848], [-7.696, -7.619, -3.848], [-3.079, -4.354, -3.848], [-4.618, -7.619, -3.848], [-3.079, 0.0, -3.848], [-4.618, -3.265, -3.848], [0.0, 0.0, -3.848], [-1.539, -3.265, -3.848], [-4.618, -2.177, -2.309], [-6.157, -5.442, -2.309], [-1.539, -2.177, -2.309], [-3.079, -5.442, -2.309], [-4.618, -6.531, -2.309], [-3.079, -1.088, -2.309], [-7.696, -6.531, -2.309], [-6.157, -1.088, -2.309], [-3.079, 0.0, -0.77], [-4.618, -3.265, -0.77], [0.0, 0.0, -0.77], [-1.539, -3.265, -0.77], [-3.079, -4.354, -0.77], [-4.618, -7.619, -0.77], [-6.157, -4.354, -0.77], [-7.696, -7.619, -0.77], [-4.618, -6.531, 0.77], [-3.079, -1.088, 0.77], [-7.696, -6.531, 0.77], [-6.157, -1.088, 0.77], [-1.539, -2.177, 0.77], [-3.079, -5.442, 0.77], [-4.618, -2.177, 0.77], [-6.157, -5.442, 0.77], [-3.079, -4.354, 2.309], [-4.618, -7.619, 2.309], [-6.157, -4.354, 2.309], [-7.696, -7.619, 2.309], [0.0, 0.0, 2.309], [-1.539, -3.265, 2.309], [-3.079, 0.0, 2.309], [-4.618, -3.265, 2.309], [-1.539, -2.177, 3.848], [-3.079, -5.442, 3.848], [-4.618, -2.177, 3.848], [-6.157, -5.442, 3.848], [-7.696, -6.531, 3.848], [-6.157, -1.088, 3.848], [-4.618, -6.531, 3.848], [-3.079, -1.088, 3.848], [0.011, 0.001, 5.391], [-1.536, -3.262, 5.368], [-3.082, -0.006, 5.39], [-4.621, -3.267, 5.42], [-6.162, -4.346, 5.365], [-7.693, -7.619, 5.393], [-3.072, -4.355, 5.399], [-4.613, -7.623, 5.399], [-6.162, -5.435, 6.869], [-3.082, -1.143, 6.91], [-4.626, -6.495, 6.926], [-1.524, -2.182, 6.905], [-7.685, -6.546, 6.948], [-3.062, -5.448, 6.954], [-6.15, -1.085, 6.944], [-4.619, -2.211, 7.007], [-3.067, -0.05, 8.422], [-4.706, -7.575, 8.437], [-1.493, -3.231, 8.41], [-6.184, -4.376, 8.439], [-7.66, -7.649, 8.487], [-3.146, -8.636, 8.456], [-2.975, -4.332, 8.489], [-4.596, -3.324, 8.62], [-6.16, -6.398, 9.574], [-1.373, -1.966, 10.218], [-4.543, -2.142, 10.472], [-7.821, -8.101, 10.703], [-4.527, -4.865, 10.691], [-7.813, -5.118, 10.733], [-4.622, -7.748, 10.824], [-2.751, -3.222, 11.92], [-6.34, -3.388, 12.019], [-2.912, -0.719, 12.009], [-6.29, -6.536, 12.242], [-3.085, -6.546, 12.288], [-6.374, -0.728, 12.235], [-4.599, -2.141, 13.473], [-7.755, -4.922, 13.649], [-4.7, -5.022, 13.647], [-4.722, -7.969, 13.751], [-7.738, -7.973, 13.687], [-1.574, -2.106, 13.811], [-6.097, -0.756, 15.129], [-6.275, -6.449, 15.179], [-3.21, -3.516, 15.173], [-3.079, -6.46, 15.098], [-6.088, -3.52, 15.18], [-3.256, -0.736, 15.248], [-4.68, -7.92, 16.693], [-7.767, -5.022, 16.652], [-4.669, -2.136, 16.77], [-1.585, -2.114, 16.715], [-7.806, -7.938, 16.73], [-4.615, -5.037, 16.694], [-3.076, -0.639, 18.239], [-3.117, -6.454, 18.296], [-6.274, -3.668, 18.126], [-6.221, -6.461, 18.133], [-2.988, -3.69, 18.315], [-6.388, -0.527, 18.334], [-7.824, -7.954, 19.706], [-4.633, -4.969, 19.696], [-1.529, -2.19, 19.716], [-4.761, -2.142, 19.642], [-4.789, -7.788, 19.872], [-7.591, -5.104, 19.857]]}}], "notes_on_the_results": {"notes": ["the search could add or remove atoms at the chemical potentials given, as if from a reservoir, and the interface energy includes what that gained; had the two crystals been their only source, with pure elements left over, the same cells would give 1.96 J/m², or less if those elements reacted in turn"]}, "run_times": ["structure search with the learned potential PET-MAD, 2 runs (152 to 171 atoms): 677 to 863 s each on 16 vCPUs (AMD EPYC).", "r²SCAN relaxation in our DFT code, 2 runs (152 to 171 atoms): 150 to 172 s each on 16 vCPUs (AMD EPYC).", "r²SCAN single point in our DFT code (152 atoms): 684 s on 16 vCPUs (AMD EPYC).", "r²SCAN single point in our DFT code (171 atoms): 328 s on 16 vCPUs (AMD EPYC)."]}